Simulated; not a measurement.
{"step": "Al(CH3CH(CH2)CH3)3* + RuCl2(CO)3* → Al(CH3CH(CH2)CH3)3Cl* + RuCl(CO)3*", "abbreviations": {"CH3CH(CH2)CH3": "isobutyl, C4H9"}, "face": "RuAl(110)", "about": "Part of a network of reactions for the thermal atomic layer deposition of RuAl on itself. The slab was cut from the crystal at rev-vdW-DF2's lattice (a = 2.993 Å), and is 6.3 Å thick, with its lowest 50% of atoms held and Al and Ru outermost. In rev-vdW-DF2 its surface energy is 42% above that of the lowest face that was tried, (100), at chemical potentials midway between those of the film's equilibria with its two neighbouring solids. In rev-vdW-DF2's tests of this slab with Cl, CO and an adatom, a finer k-mesh than the energies' moved an energy of adsorption by up to 0.007 eV (0.4%), a wider cell (where the site was the same) by 0.01 eV (0.6%), and more held layers by 0.05 eV (2.7%), where the percentages are of those energies' mean size. The clean slab has no moment in rev-vdW-DF2, but r²SCAN+rVV10 has a magnetic state that is 1 meV an atom lower, which isn't used.", "method": "Plane-wave PAW DFT in our DFT code. rev-vdW-DF2 made the structures and vibrations, from starts that learned potentials proposed, and r²SCAN+rVV10, optB88-vdW and RPBE are single points on those structures. optB88-vdW is close kin to rev-vdW-DF2, so their agreement shows little, and RPBE has no dispersion, so it binds large fragments too weakly. A star marks what is adsorbed. Each fragment is alone in its cell on a clean face, where a film that grows is crowded and rough. Energies are electronic, with no zero-point energy unless they say so. The slab is Al56Ru56, with its lowest 56 atoms held, in a cell of 1.77 nm² by 27.5 Å, with a dipole correction. Its k-mesh is 2×2 shifted for structures and 3×3 shifted for energies, which are extrapolated from a Gaussian smearing of 0.2 eV. Each energy had a search for lower electronic states. rev-vdW-DF2's also tested for a magnet, and the other methods have spin only where it found one. Wavenumbers are with the slab held still, so by the reduced mass the stretch of a bond to one of its atoms is too low, by up to about half where that atom is much the lighter. Reactants and products are each at their lowest found, and apart, from runs that aren't among those timed here. For a metal complex that any cycle doses, a whole silane, H2, O2, O3 and N2O, that is only among the forms in which it lands from the gas. Atoms count as bonded within 1.22 times the sum of their covalent radii plus 0.1 Å, and hollows of different stacking aren't told apart.", "search": "The learned potential PET-MAD began 36 scans and 80 guesses with the bonds half made, and refined the lowest, which it also tried at 24 other places. Another learned potential climbed from 32 copies of the lowest tops. DFT tried 2 of the lowest paths, and a lower one may exist. Moves between sites and conformers are taken to be faster than the step. One calculator jumped between all these structures, which is the likely cause of any warning on its trajectory's energy.", "known_errors": ["Against 15 barriers of small molecules on Ru, Rh, Ir and NiAl, derived from measurements (three are those of functionals that match molecular beams, one of them RPBE), the mean absolute error was 0.41 eV (46% of the mean size) in rev-vdW-DF2, 0.50 (55%) in r²SCAN+rVV10, 0.35 (39%) in optB88-vdW and 0.16 (18%) in RPBE. On average rev-vdW-DF2 put the 7 from the gas 0.56 eV (77%) too low, the 5 splittings on the surface 0.29 eV (31%) too low and the 3 recombinations 0.28 eV (22%) too high. In rev-vdW-DF2, 29 differences between them of over 0.2 eV (0.87 on average) were 58% off, and 86% had the right sign. So rev-vdW-DF2 missed our pass mark (0.2 eV and 25%, with differences under 50% off and 85% right in sign). RPBE met it. Trends between faces are barely tested. No measured case had a halogen, a precursor or a large ligand, or was on Mo or a silicide.", "In all 26 whole reactions that were checked against tabulated enthalpies (of metal halides, carbonyls and RuO₄), all four methods put the way from the gaseous precursor to the film too far uphill, by a mean 1.6 to 1.9 eV a molecule (47% to 57% of the mean size). Their spread doesn't show this error, and how it's shared among the steps is unknown.", "A random 162 steps were searched again on PET-MAD alone, about three times as hard and from another seed. In rev-vdW-DF2 its top was over 0.1 eV lower (about 14% of a typical barrier) in 24, and that much higher in 11. Only 10 of the lower ones were converged saddles that lead to the products, and those were at most 0.5 eV lower.", "As a test of the program alone, VASP made r²SCAN+rVV10 single points on the same structures for 1099 steps of smaller fragments without spin. Its barriers differed from our DFT code's by a mean 0.004 eV (0.6% of their mean size), and by at most 0.03."], "outcome": "On the lowest proposed path DFT couldn't converge this step's saddle, so the barrier is only an estimate, which may be too high or too low. The top is no stationary point: DFT relaxed it with its reacting coordinates held where PET-MAD's path was highest, and with springs on any other bond within the adsorbate that was about to part. Its distances from the slab were held too, as a first relaxation slid away from that point or was otherwise unsound. ", "reaction_energy_eV": {"rev-vdW-DF2": 0.15, "r²SCAN+rVV10": 0.22, "optB88-vdW": 0.02, "RPBE": 0.0, "range": "0.22 eV, of values near zero (0.20 eV without RPBE)", "signs": "too near zero to tell"}, "in_rev-vdW-DF2": {"apart": {"Al(CH3CH(CH2)CH3)3*": "Al to 1 Al and 2 Ru; C to 1 Ru; H to 1 Ru", "RuCl2(CO)3*": "Ru to 2 Al and 2 Ru; C to 1 Al and 2 Ru (×2); O to 1 Ru (×2); Cl to 2 Ru (×2)", "Al(CH3CH(CH2)CH3)3Cl*": "Cl to 1 Ru", "RuCl(CO)3*": "Ru to 2 Al and 2 Ru; C to 1 Al and 2 Ru (×3); O to 1 Ru (×2); Cl to 2 Ru"}, "at_the_top": {"bonds_to_the_slab_Å": {"H38–Ru(s)": [2.01], "Ru41–Ru(s)": [2.69], "C42–Ru(s)": [1.97, 2.19], "C42–Al(s)": [2.3], "O43–Al(s)": [1.95], "O43–Ru(s)": [2.37], "C46–Ru(s)": [2.04, 2.05], "C46–Al(s)": [2.42], "O47–Al(s)": [1.93], "Cl48–Al(s)": [2.43]}, "own_bonds_Å": {"Al1–C2": 2.0, "C2–C5": 1.54, "C5–C7": 1.53, "C5–C11": 1.53, "Al1–C15": 1.97, "C15–C18": 1.54, "C18–C20": 1.53, "C18–C24": 1.53, "Al1–C28": 1.98, "C28–C31": 1.53, "C31–C33": 1.53, "C31–C37": 1.53, "C37–H38": 1.14, "Ru41–C42": 2.01, "C42–O43": 1.32, "Ru41–C44": 1.81, "C44–O45": 1.16, "Ru41–C46": 2.03, "C46–O47": 1.33, "Al1–Cl48": 2.77, "Ru41–Cl48": 2.73, "Ru41–Cl49": 2.32}, "bader_charge_e": -2.52, "bader_charges_e": {"Al1": 2.23, "C2": -0.66, "C5": 0.08, "C7": 0.02, "C11": 0.01, "C15": -0.7, "C18": 0.09, "C20": 0.02, "C24": 0.03, "C28": -0.65, "C31": 0.08, "C33": 0.01, "C37": -0.0, "Ru41": 0.84, "C42": 0.16, "O43": -1.21, "C44": 0.98, "O45": -1.11, "C46": 0.14, "O47": -1.22, "Cl48": -0.73, "Cl49": -0.49}, "work_function_eV": {"clean": 4.91, "with_it": 4.97}, "d_band_centre_of_the_bonded_atoms_when_clean_eV": -0.83, "largest_move_of_a_slab_atom_Å": 0.27, "wavenumbers_cm-1": "51i 12i 33 37 41 46 50 55 62 68 69 77 80 90 100 106 113 115 121 125 135 140 159 163 166 172 191 194 210 224 233 240 251 257 267 284 313 321 324 328 335 337 344 367 370 377 399 403 407 415 432 464 502 508 543 546 574 583 594 609 644 667 681 794 802 809 870 893 897 898 910 924 926 933 938 960 970 998 1022 1035 1055 1101 1118 1119 1141 1143 1148 1155 1167 1175 1176 1190 1236 1257 1266 1270 1276 1279 1300 1304 1305 1309 1329 1348 1351 1354 1364 1367 1393 1409 1419 1422 1429 1430 1438 1440 1443 1450 1453 1981 2470 2488 2571 2583 2863 2865 2871 2874 2881 2889 2897 2906 2910 2926 2961 2964 2966 2976 2981 2986 2994 2996 3002 3007 3008 3016 3071"}}, "notes": ["Whatever has over nine atoms other than H is in a wider cell than the rest. Each energy is taken against its own cell's clean slab."], "run_times": ["a search for a fragment's poses with the learned potential PET-MAD (152 atoms): 2,603 s on 16 vCPUs (Intel Xeon).", "a search for a step's saddles with the learned potential PET-MAD (161 atoms): 7,567 s on 16 vCPUs (AMD EPYC).", "rev-vdW-DF2 search for a saddle and its ends in our DFT code, with the learned potential PET-MAD choosing the steps (161 atoms): 26,698 s on 16 vCPUs (Intel Xeon).", "rev-vdW-DF2 relaxation of a slab in our DFT code (112 atoms): 59 s on 16 vCPUs (Intel Xeon).", "rev-vdW-DF2 single point on a slab in our DFT code, with a search for lower electronic states, 3 runs (112 to 161 atoms): 66 to 574 s each on 16 vCPUs (AMD EPYC, Intel Xeon).", "r²SCAN+rVV10 single point on a slab in our DFT code, with a search for lower electronic states, 2 runs (112 to 161 atoms): 235 to 512 s each on 16 vCPUs (AMD EPYC).", "optB88-vdW single point on a slab in our DFT code, with a search for lower electronic states, 2 runs (112 to 161 atoms): 108 to 145 s each on 16 vCPUs (AMD EPYC, Intel Xeon).", "RPBE single point on a slab in our DFT code, with a search for lower electronic states, 2 runs (112 to 161 atoms): 84 to 88 s each on 16 vCPUs (AMD EPYC, Intel Xeon).", "searches for saddles and their ends with a learned potential, and not DFT (161 atoms): 29 s on one shared H100.", "rev-vdW-DF2 relaxation of a held top in our DFT code, with the learned potential PET-MAD choosing the steps (161 atoms): 132 s on 16 vCPUs (AMD EPYC).", "rev-vdW-DF2 force constants of an adsorbate by finite differences in our DFT code, 9 runs (161 atoms): 847 to 3,160 s each on 16 vCPUs (AMD EPYC, Intel Xeon)."]}